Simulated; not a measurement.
{"material": "amorphous SiO₂/largely crystalline HfO₂ with an oxide layer of 50% La and 50% Y", "family": "dipole layers between amorphous silica and largely crystalline hafnia", "design": {"dopant": "Y", "codopant": "La", "share": 50}, "added_cations_1e14_per_cm2": {"La": 3.63, "Y": 3.63}, "method": "Learned potentials made this structure. NEP89 quenched the two films, and PET-MAD relaxed them, and then, with every mass set to 25 u, melted the middle of the stack at 5000 K, held it at 3200 K for 4.5 ps, cooled it to 1400 K in 9 ps and then to 100 K, and relaxed it. r²SCAN at 500 eV (PAW, Γ point, dipole correction) then relaxed it for up to 12 steps, towards 0.12 eV/Å. Atoms tagged 0 stayed where the potentials put them, and those tagged 2 moved as one body. The undoped stacks' and crystalline oxides' values were calculated beforehand in the DFT code, with the same PAW files. A threshold shift is the vacuum step of a blank, which is the same stack with a layer of HfO₂, less this stack's.", "check_against_measurements": "This method missed its check: for six elements, differences between mean shifts were 0.32 V off, where 0.25 was allowed and predicting no change gives 0.44. That supports a large change's direction, and not its size. The other quantities are unchecked. Measured with Y alone, in other stacks: −0.14 V for 0.1 nm of its oxide, and −0.22 V for 0.7 nm (Zheng et al., IEEE Transactions on Electron Devices, 2022).", "limits": "There is no silicon channel, gate metal or fixed charge, and the layer was put at the interface by hand. The potentials have no explicit long-range electrostatics. PET-MAD's energies favour large dipoles more than r²SCAN's do, so it probably exaggerates differences between layers. The slab's free faces can set its gap. The melt's height is fixed by an assumed volume for each oxide, which the added thickness mostly repeats.", "note": "This is one small glass. Its step scatters from glass to glass by 0.6 to 1.2 V, depending on the layer, so only the mean of many is a prediction. A state's shares are as the DFT code divides it among the atoms, and another division would give other shares.", "zero_of_the_shifts": "The blank only adds HfO₂ to HfO₂, which should shift nothing, yet its vacuum step lies 0.26 ± 0.05 V from that of the stack with no layer, for an unknown cause. So the zero of these shifts is unsure by about that much, and those from the blank were mostly more negative than the measured ones.", "threshold_shift_of_all_cells_V": {"mean": -0.47, "standard_error": 0.073, "cells": 127, "mean_from_the_stack_with_no_layer": -0.209}, "r2SCAN": {"vacuum_step_hafnia_less_silica_eV": 0.099, "slab_gap_eV": 3.492, "highest_filled_state_shares": {"Si": 0.0, "O": 0.96, "Hf": 0.04, "La": 0.0, "Y": 0.0}, "lowest_empty_state_shares": {"Si": 0.36, "O": 0.61, "Hf": 0.01, "La": 0.01, "Y": 0.01}, "threshold_shift_V": -1.894, "largest_force_left_eV_per_angstrom": 0.11, "dopants": {"La": {"effective_coordination_number": 5.83, "oxygen_bond_angstrom": 2.48, "share_of_its_oxygens_on_Si": 0.35, "share_of_its_oxygens_on_Hf": 0.7}, "Y": {"effective_coordination_number": 4.51, "oxygen_bond_angstrom": 2.234, "share_of_its_oxygens_on_Si": 0.33, "share_of_its_oxygens_on_Hf": 0.6}}, "Si_O_Si_bridges": 42, "oxygens_on_one_Si": 11, "O_O_bonds": 0}, "structure_from_the_learned_potentials": {"cell_angstrom": [10.5, 10.5, 29.0], "elements": "Si O O Si O O Si O O O O O O O O O O O Si Si O Si O O O O Si Si O O Si O O Si Si O Si O Si Si O O O O Si Si O O O O O O O Si Si O O O Si Si Si O O Si O O O Si O O O Si O O O O Hf O O O O Hf O O O O Hf O O O O O O Hf O Hf O O Hf O O O O Hf Hf Hf Hf Hf O Hf Hf Hf Hf O Hf Hf Hf O Hf O O O O Hf O Hf O O O O O O O O O O Hf O O Hf O Hf O O La O O O La Y O O O Y Y O O O O Y La O La O", "tags": "00100110100011011001000010011011101100100111100001101101110010010111010111121121111211222212122221221222112121112122112211122111221212221122211211111111111111111111", "positions_angstrom": [[9.808, 4.388, 5.87], [6.827, 3.411, 7.663], [0.891, 7.683, 14.087], [0.954, 9.727, 6.317], [6.502, 7.398, 5.321], [5.135, 6.325, 9.315], [3.012, 4.57, 9.16], [2.878, 5.903, 8.225], [8.354, 7.354, 9.671], [0.759, 0.532, 5.331], [5.803, 4.938, 5.873], [9.678, 7.114, 7.325], [5.459, 3.869, 13.797], [6.681, 1.289, 13.182], [9.866, 4.404, 7.484], [3.164, 8.269, 9.318], [10.446, 0.387, 12.01], [4.779, 7.23, 7.158], [6.358, 0.833, 6.305], [9.483, 10.153, 10.938], [8.28, 4.0, 5.475], [10.03, 7.358, 5.762], [0.396, 3.266, 5.377], [7.738, 0.859, 7.204], [5.97, 5.812, 12.175], [0.888, 8.255, 5.636], [6.811, 3.658, 6.067], [9.748, 7.108, 10.497], [3.12, 9.832, 11.368], [4.859, 0.7, 7.021], [10.498, 4.662, 8.98], [4.445, 7.367, 11.367], [10.458, 3.669, 12.378], [3.263, 0.778, 7.455], [5.815, 3.94, 8.802], [3.525, 4.913, 10.714], [3.914, 7.117, 8.501], [10.159, 9.804, 7.339], [6.438, 0.081, 12.117], [6.037, 6.415, 6.516], [4.265, 3.652, 8.482], [3.534, 7.724, 14.084], [6.128, 4.316, 10.269], [1.499, 3.954, 9.174], [4.993, 5.85, 10.893], [0.844, 1.93, 6.182], [7.196, 6.24, 7.675], [6.655, 10.052, 5.324], [10.175, 5.834, 5.195], [3.154, 1.956, 11.493], [9.43, 6.134, 11.759], [2.39, 1.992, 6.745], [2.003, 7.497, 11.804], [3.766, 0.723, 10.693], [7.415, 8.677, 5.718], [9.398, 4.088, 10.047], [0.224, 6.212, 9.52], [3.352, 0.823, 9.09], [9.21, 0.554, 7.851], [8.287, 7.394, 8.093], [9.302, 4.501, 11.647], [6.299, 2.237, 5.46], [8.869, 8.301, 5.074], [3.184, 8.26, 10.98], [10.222, 1.77, 7.381], [7.931, 4.006, 12.417], [7.967, 10.25, 11.575], [6.647, 4.771, 13.181], [7.6, 8.695, 7.36], [9.236, 0.359, 9.465], [2.43, 9.941, 6.985], [2.193, 7.036, 13.39], [6.238, 0.381, 20.097], [2.472, 2.312, 19.254], [7.731, 2.872, 18.832], [6.28, 8.999, 23.915], [6.307, 4.315, 18.551], [8.02, 2.711, 15.318], [2.782, 9.002, 23.917], [9.906, 2.371, 20.058], [10.1, 4.759, 15.749], [4.874, 9.226, 14.614], [4.568, 5.55, 18.148], [4.527, 6.596, 21.912], [9.635, 5.445, 20.249], [6.109, 4.188, 16.528], [4.525, 2.598, 23.489], [9.778, 6.56, 23.874], [1.029, 9.321, 22.104], [2.779, 3.747, 23.926], [4.837, 3.023, 18.989], [6.276, 1.305, 23.86], [9.619, 8.114, 17.282], [2.779, 10.436, 22.383], [1.021, 1.35, 21.904], [6.281, 10.436, 22.387], [4.525, 1.346, 21.903], [6.308, 5.462, 20.213], [9.78, 10.44, 22.39], [9.78, 9.004, 23.921], [8.017, 10.368, 18.062], [4.53, 9.319, 22.098], [8.029, 1.349, 21.907], [4.53, 7.852, 23.493], [0.96, 0.944, 19.662], [8.169, 1.1, 19.73], [1.026, 2.598, 23.494], [2.926, 4.156, 18.621], [6.274, 3.747, 23.916], [10.186, 10.086, 16.962], [6.102, 9.58, 17.727], [9.635, 4.004, 19.003], [8.031, 7.852, 23.494], [1.426, 2.131, 14.227], [6.277, 5.187, 22.393], [2.777, 5.188, 22.399], [4.587, 6.744, 19.822], [3.715, 0.243, 14.51], [1.029, 7.854, 23.499], [9.777, 1.308, 23.864], [6.243, 10.255, 15.805], [2.754, 0.117, 20.356], [6.326, 7.94, 18.944], [9.779, 5.19, 22.4], [8.032, 6.598, 21.912], [8.077, 4.56, 15.889], [9.702, 10.347, 20.252], [3.435, 8.168, 19.277], [8.03, 4.072, 22.106], [8.033, 9.321, 22.101], [1.186, 9.803, 18.455], [2.779, 6.559, 23.87], [4.38, 0.065, 18.046], [2.775, 1.305, 23.854], [1.028, 4.074, 22.112], [6.282, 6.557, 23.864], [2.814, 8.827, 17.55], [0.913, 4.304, 18.167], [4.524, 4.069, 22.101], [8.027, 2.601, 23.494], [9.776, 3.749, 23.926], [4.3, 1.21, 19.748], [3.043, 5.351, 20.221], [1.025, 6.601, 21.916], [4.168, 5.769, 15.764], [7.328, 5.628, 14.403], [5.399, 0.519, 10.903], [3.021, 3.849, 16.535], [9.033, 1.714, 13.463], [0.983, 3.03, 16.2], [5.904, 9.301, 12.927], [8.219, 5.232, 17.888], [2.404, 5.443, 13.697], [1.456, 10.352, 14.013], [0.385, 6.876, 16.035], [9.944, 0.23, 15.053], [2.334, 6.946, 16.896], [10.13, 8.641, 10.816], [4.71, 8.322, 16.551], [2.122, 3.45, 12.626], [8.501, 7.398, 19.572], [0.125, 1.521, 17.649], [5.604, 2.031, 15.196], [1.475, 9.482, 16.035]]}, "structure_after_r2SCAN": {"cell_angstrom": [10.5, 10.5, 29.0], "elements": "Si O O Si O O Si O O O O O O O O O O O Si Si O Si O O O O Si Si O O Si O O Si Si O Si O Si Si O O O O Si Si O O O O O O O Si Si O O O Si Si Si O O Si O O O Si O O O Si O O O O Hf O O O O Hf O O O O Hf O O O O O O Hf O Hf O O Hf O O O O Hf Hf Hf Hf Hf O Hf Hf Hf Hf O Hf Hf Hf O Hf O O O O Hf O Hf O O O O O O O O O O Hf O O Hf O Hf O O La O O O La Y O O O Y Y O O O O Y La O La O", "tags": "00100110100011011001000010011011101100100111100001101101110010010111010111121121111211222212122221221222112121112122112211122111221212221122211211111111111111111111", "positions_angstrom": [[9.808, 4.388, 5.87], [6.827, 3.411, 7.663], [0.787, 7.657, 13.952], [0.954, 9.727, 6.317], [6.502, 7.398, 5.321], [5.141, 6.356, 9.316], [3.012, 4.571, 9.158], [2.878, 5.903, 8.225], [8.357, 7.338, 9.666], [0.759, 0.532, 5.331], [5.803, 4.938, 5.873], [9.678, 7.114, 7.325], [5.408, 3.967, 13.657], [6.652, 1.33, 13.079], [9.866, 4.404, 7.484], [3.166, 8.296, 9.274], [10.47, 0.386, 11.952], [4.779, 7.23, 7.158], [6.358, 0.833, 6.305], [9.486, 10.155, 10.911], [8.28, 4.0, 5.475], [10.03, 7.358, 5.762], [0.396, 3.266, 5.377], [7.738, 0.859, 7.204], [6.05, 5.914, 12.071], [0.888, 8.255, 5.636], [6.811, 3.658, 6.067], [9.762, 7.114, 10.482], [3.104, 9.86, 11.331], [4.859, 0.7, 7.021], [10.502, 4.668, 8.973], [4.381, 7.378, 11.354], [10.464, 3.679, 12.327], [3.263, 0.778, 7.455], [5.816, 3.885, 8.822], [3.528, 4.926, 10.7], [3.914, 7.117, 8.501], [10.159, 9.804, 7.339], [6.434, 0.095, 12.053], [6.037, 6.415, 6.516], [4.265, 3.652, 8.482], [3.421, 7.859, 13.955], [6.119, 4.29, 10.272], [1.5, 3.952, 9.165], [4.972, 5.89, 10.878], [0.844, 1.93, 6.182], [7.196, 6.24, 7.675], [6.655, 10.052, 5.324], [10.175, 5.834, 5.195], [3.2, 1.992, 11.446], [9.448, 6.142, 11.74], [2.39, 1.992, 6.745], [1.933, 7.524, 11.692], [3.777, 0.737, 10.665], [7.415, 8.677, 5.718], [9.385, 4.102, 10.018], [0.233, 6.218, 9.498], [3.341, 0.835, 9.074], [9.21, 0.554, 7.851], [8.287, 7.394, 8.093], [9.304, 4.515, 11.616], [6.299, 2.237, 5.46], [8.869, 8.301, 5.074], [3.148, 8.289, 10.932], [10.222, 1.77, 7.381], [7.922, 4.026, 12.355], [7.975, 10.252, 11.547], [6.645, 4.829, 13.082], [7.6, 8.695, 7.36], [9.224, 0.374, 9.452], [2.43, 9.941, 6.985], [2.128, 7.078, 13.284], [6.248, 0.331, 19.809], [2.494, 2.285, 19.055], [7.752, 2.846, 18.636], [6.307, 8.944, 23.721], [6.318, 4.288, 18.389], [7.994, 2.732, 15.187], [2.809, 8.947, 23.723], [9.919, 2.363, 19.902], [10.113, 4.714, 15.615], [4.844, 9.284, 14.535], [4.589, 5.538, 17.974], [4.554, 6.542, 21.718], [9.665, 5.382, 20.062], [6.121, 4.196, 16.371], [4.552, 2.544, 23.295], [9.805, 6.505, 23.68], [1.056, 9.266, 21.909], [2.805, 3.692, 23.732], [4.861, 2.987, 18.784], [6.303, 1.251, 23.665], [9.62, 8.067, 17.176], [2.806, 10.381, 22.189], [1.048, 1.296, 21.71], [6.308, 10.382, 22.192], [4.551, 1.291, 21.709], [6.332, 5.444, 20.027], [9.807, 10.386, 22.195], [9.807, 8.949, 23.727], [8.067, 10.342, 17.875], [4.556, 9.264, 21.904], [8.056, 1.295, 21.713], [4.557, 7.798, 23.299], [0.982, 0.935, 19.51], [8.204, 1.083, 19.543], [1.053, 2.544, 23.3], [2.962, 4.135, 18.431], [6.3, 3.692, 23.722], [10.154, 10.061, 16.852], [6.105, 9.61, 17.635], [9.662, 3.961, 18.807], [8.058, 7.798, 23.3], [1.397, 2.107, 14.104], [6.304, 5.132, 22.198], [2.804, 5.133, 22.205], [4.596, 6.725, 19.646], [3.693, 0.302, 14.44], [1.056, 7.8, 23.304], [9.804, 1.253, 23.67], [6.194, 10.337, 15.712], [2.77, 0.088, 20.167], [6.303, 7.936, 18.784], [9.806, 5.135, 22.206], [8.059, 6.544, 21.717], [8.093, 4.572, 15.759], [9.726, 10.328, 20.061], [3.387, 8.109, 19.122], [8.056, 4.018, 21.912], [8.06, 9.267, 21.907], [1.187, 9.806, 18.291], [2.806, 6.505, 23.676], [4.322, 0.031, 17.881], [2.802, 1.25, 23.66], [1.055, 4.019, 21.917], [6.309, 6.502, 23.67], [2.816, 8.828, 17.413], [0.955, 4.281, 17.995], [4.551, 4.015, 21.907], [8.054, 2.546, 23.299], [9.803, 3.695, 23.732], [4.293, 1.192, 19.566], [3.074, 5.299, 20.036], [1.052, 6.546, 21.722], [4.185, 5.796, 15.605], [7.327, 5.672, 14.31], [5.407, 0.51, 10.819], [3.064, 3.818, 16.331], [9.04, 1.703, 13.398], [1.009, 2.994, 16.077], [5.886, 9.32, 12.853], [8.232, 5.232, 17.738], [2.406, 5.496, 13.58], [1.449, 10.323, 13.922], [0.394, 6.851, 15.924], [9.934, 0.222, 14.944], [2.36, 6.93, 16.732], [10.126, 8.653, 10.76], [4.734, 8.321, 16.41], [2.127, 3.459, 12.581], [8.493, 7.315, 19.377], [0.099, 1.512, 17.505], [5.564, 2.096, 15.095], [1.433, 9.403, 15.898]]}, "run_times": ["melt and quench of 2 cells with the learned potential PET-MAD, 64 runs (164 atoms): 2,555 to 6,030 s each on 4 vCPUs (AMD EPYC, Intel Xeon).", "r²SCAN relaxation, 128 runs (164 atoms): 91 to 1,056 s each on 16 vCPUs (AMD EPYC, Intel Xeon).", "HSE06 single point, 4 runs (164 atoms): 394 to 1,043 s each on 16 vCPUs (AMD EPYC, Intel Xeon)."]}